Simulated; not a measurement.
{"formula": "La6Ag5Sb", "space_group": "Immm", "property": "relaxed structure and formation energy", "method": {"name": "r²SCAN", "program": "dft", "known_error": "On alloys and other crystals with few anions or none in our tests, it missed measured formation enthalpies by 0.05 eV per atom and volumes by 1.5% on average. Its competing phases and elements may have used any of our builds. Put on one zero, their energies agreed within 0.13 meV per atom in nine of ten, but about one magnetic run in fifty ended in another state."}, "notes": ["A learned potential took the relaxation's first steps, and DFT finished it. No distortion of lower symmetry was looked for, except any that an order of spins or orbitals brings, so the crystal may be unstable against one.", "The values with spin–orbit coupling rest on a further run, with no atom moved and the spins started along c. All the others leave it out.", "The hull is built from a list of measured and predicted phases of these elements, in the same method. Most of those were relaxed by a learned potential and then loosely by DFT, which in a few left the potential's cell as it was.", "In our tests the cohesive energies of 22 transition metals missed by 0.4 eV per atom on average, and a compound carries its elements' errors in proportion.", "The states at the Fermi level are averaged over about 0.1 eV.", "A label such as La1 counts that element's sites, in the structure's order.", "The formation energy is relative to double hcp La, fcc Ag and rhombohedral Sb.", "Our list of phases has no other structure of this formula, so none was compared."], "caution": "Some of these results are doubtful; see the notes after them.", "values": {"formation_energy_eV_per_atom": -0.425, "energy_above_hull_meV_per_atom": 55, "cohesive_energy_eV_per_atom": 3.8, "band_gap_eV": 0.0, "states_at_fermi_level_per_eV_per_atom": 0.94, "unenhanced_sommerfeld_coefficient_mJ_per_K2_per_mol_of_atoms": 2.22, "density_g_per_cm3": 7.3, "volume_Å3_per_atom": 28.34, "magnetic_order": "ferromagnetic", "kind_of_order_is_decided_in_this_method": false, "net_moment_μB_per_formula_unit": 1.99, "formation_energy_with_spin_orbit_eV_per_atom": -0.426, "band_gap_with_spin_orbit_eV": 0.0, "states_at_fermi_level_with_spin_orbit_per_eV_per_atom": 0.94, "dimensions_of_bonding": 3, "is_polar": false, "nearest_neighbours_Å": {"La–Ag": 3.21, "La–Sb": 3.32}, "neighbours": {"La1": "6 Ag (2 at 3.31, 2 at 3.36 and 2 at 3.47 Å), 2 Sb at 3.32 Å and 6 La (4 at 3.83, 1 at 3.85 and 1 at 3.88 Å)", "La2": "7 Ag at 3.21 to 3.34 Å, 1 Sb at 3.34 Å and 6 La (4 at 3.83, 1 at 3.86 and 1 at 3.87 Å)", "Ag1": "8 La (4 at 3.31 and 4 at 3.34 Å) [cube]", "Ag2": "8 La (4 at 3.31, 2 at 3.32 and 2 at 3.36 Å) and 2 Ag at 3.70 Å", "Ag3": "8 La (2 at 3.21, 4 at 3.32 and 2 at 3.47 Å) and 2 Ag at 3.70 Å", "Sb": "8 La (4 at 3.32 and 4 at 3.34 Å) [cube]"}, "shortest_distances_of_other_pairs_Å": {"Ag–Sb": 3.86}, "lowest_mixture_of_other_formulas": [{"formula": "LaAg", "space_group": "Pnma", "share_of_atoms": 0.5, "formation_energy_eV_per_atom": -0.268, "structure_is_by_analogy": true}, {"formula": "LaAg2", "space_group": "Imma", "share_of_atoms": 0.25, "formation_energy_eV_per_atom": -0.3, "structure_is_from": "the Materials Project"}, {"formula": "La2Sb", "space_group": "I4/mmm", "share_of_atoms": 0.25, "formation_energy_eV_per_atom": -1.083, "structure_is_from": "the Materials Project"}], "energy_above_that_mixture_meV_per_atom": 55}, "structure": {"cell": {"a": 5.382, "b": 7.73, "c": 16.347}, "sites": [["La", "4g", 0, 0.249, 0], ["La", "8l", 0, 0.2502, 0.3334], ["Ag", "2b", 0, 0.5, 0.5], ["Ag", "4i", 0, 0, 0.1686], ["Ag", "4j", 0.5, 0, 0.3238], ["Sb", "2c", 0.5, 0.5, 0]], "relaxed_in": "r²SCAN", "before_relaxation": {"source": "a calculated one from the Alexandria database", "space_group": "Immm", "cell": {"a": 5.4, "b": 7.75, "c": 16.348}, "sites": [["La", "4g", 0, 0.25, 0], ["La", "8l", 0, 0.2496, 0.3336], ["Ag", "2b", 0, 0.5, 0.5], ["Ag", "4i", 0, 0, 0.168], ["Ag", "4j", 0.5, 0, 0.3257], ["Sb", "2c", 0.5, 0.5, 0]]}}, "notes_on_the_results": {"notes": ["The magnetic order is undecided, since the lowest states are too close to rank with confidence. DFT often gives a metal weak moments that the real one lacks, so this one's may not be real."]}, "run_times": {"relaxation_and_ground_state": ["The learned potential PET-MAD, first guess at the structure, which DFT may not use (12 atoms): 19 s on 4 vCPUs (Intel Xeon).", "r²SCAN single point, 2 runs (12 atoms): 16 s (120 k-points, light settings) and 26 s (24 k-points, spin-polarised) on 4 vCPUs (AMD EPYC).", "r²SCAN single point, 14 runs (spin-polarised): from 10 s (12 atoms, 120 k-points, light settings) to 96 s (24 atoms, 64 k-points, light settings) on 16 vCPUs, summing to 7.7 min.", "r²SCAN relaxation (12 atoms, 135 k-points, spin-polarised, 4 steps): 30 s on 16 vCPUs (AMD EPYC).", "r²SCAN single point with band energies (12 atoms, 320 k-points, bands at 110 k-points, spin-polarised): 32 s on 16 vCPUs (AMD EPYC).", "r²SCAN single point with density of states (12 atoms, 72 k-points, 576-point k-mesh for the density of states, spin-polarised): 50 s on 16 vCPUs (Intel Xeon).", "r²SCAN+SOC single point with density of states (12 atoms, 72 k-points, 576-point k-mesh for the density of states): 93 s on 16 vCPUs (AMD EPYC).", "Together these used 3.0 vCPU-hours."]}}